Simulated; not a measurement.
{"formula": "CdSnSbAs", "space_group": "Cc", "property": "surface energy and work function", "of": {"face": "(1 1 0)", "terminations": ["half a plane of Sb, with Cd at 0.87 Å beneath it as cut", "half a plane of Sb, with Cd at 0.70 Å, Sb at 1.40 Å and Sn at 2.23 Å beneath it as cut"]}, "method": {"name": "r²SCAN+rVV10 on a slab", "program": "dft", "known_error": "In our r²SCAN tests, work functions were 0.2 eV too low on average and up to 0.7 (37 faces of 16 crystals), and five elements' mean surface energies within 21% of measurement; compounds' are untested."}, "notes": ["The surface stress is rough: in our test on one face of a metal, it went from 0.8 to 1.9 N/m with the mesh and the thickness.", "The cut leaves half of one plane on each side, and a face that ends in a whole plane can have very different values.", "The cut breaks 4.6 Cd–Sb (2.81 to 2.82 Å), 2.3 Cd–As (2.65 Å) and 2.3 Sn–Sb (2.81 Å) bonds per nm², for the two new faces together.", "The slab's two sides differ, so its energy and stress are their means, and any pair of numbers is in the order of the terminations.", "The slab is bare and stoichiometric. A learned potential (PET-OMat) chose its cut and starting positions, from which r²SCAN+rVV10 relaxed it, with its middle held. A reconstruction may have been missed, and no other thickness was tried.", "The values leave out spin–orbit coupling."], "caution": "Some of these results are doubtful; see the notes after them.", "values": {"mean_surface_energy_J_per_m2": 0.64, "work_function_eV": null, "mean_tensile_surface_stress_averaged_over_directions_N_per_m": 1.5, "outer_atoms_move_out_from_slab_middle_A": [{"Sb": -0.16}, {"Sb": -0.08}]}, "structure": {"cell": {"a": 8.949, "b": 8.951, "c": 7.598, "beta": 125.32}, "sites": [["Cd", "4a", 0, 0.1382, 0], ["Sn", "4a", 0.0237, 0.3849, 0.5001], ["Sb", "4a", 0.1389, 0.1237, 0.7504], ["As", "4a", 0.1379, 0.3771, 0.2497]], "relaxed_in": "r²SCAN+rVV10", "starting_structure": "a calculated one from the Open Quantum Materials Database", "slab": {"atoms": 48, "thickness_A": 17.0, "surface_cell": {"a": 7.6, "b": 11.8, "gamma": 101.9}}}, "ground_state": {"method": "r²SCAN+rVV10", "program": "dft", "energy_above_hull_meV_per_atom": 9, "magnetic_order": "none"}, "notes_on_the_results": {"notes": ["The crystal has next to no gap, but the slab has one of 0.26 eV, and its Fermi level is taken at the middle of that. So its levels are unreliable, and aren't given as values.", "Relaxing forms new Sb–As bonds of 2.85 Å.", "It moves Sb atoms by up to 1.2 Å, so the values are of a face that has rearranged, and may no longer end as it was cut.", "Another cut of this face gives 0.63 J/m², as the mean of its two sides.", "The remaining notes are on the crystal's structure and ground state.", "The ground state's bands, in r²SCAN+rVV10, touch or overlap only slightly, and that functional can close a real gap."]}, "run_times": {"this_property": ["The learned potential PET-OMat, first guess at the structure, which DFT may not use (8 atoms): 10 s on 4 vCPUs (AMD EPYC).", "The learned potential PET-OMat, screening and relaxations of candidate slabs, 3 runs (at most 112 atoms): from 43 s (1 face) to 5.0 min (14 faces) on 16 vCPUs, summing to 7.0 min.", "r²SCAN+rVV10 relaxation in a fixed cell, 5 runs (cell with vacuum): from 77 s (24 atoms, 30 k-points, 6 steps) to 6.3 min (48 atoms, 20 k-points, 11 steps) on 16 vCPUs (AMD EPYC), summing to 14 min.", "r²SCAN+rVV10 single point, 10 runs: from 21 s (8 atoms, 891 k-points) to 3.4 min (48 atoms, 40 k-points, cell with vacuum) on 16 vCPUs (AMD EPYC), summing to 16 min.", "r²SCAN+rVV10 single point with band energies, 3 runs (cell with vacuum): from 2.3 min (24 atoms, 56 k-points, bands at 20 k-points) to 4.2 min (48 atoms, 45 k-points, bands at 17 k-points) on 16 vCPUs (AMD EPYC), summing to 10 min.", "Together these used 13 vCPU-hours.", "These runs were for 5 cuts of its faces together."]}}